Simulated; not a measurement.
{"formula": "Y3WB7", "space_group": "Cmcm", "property": "thermal expansion", "method": {"name": "harmonic phonons by finite displacements in r²SCAN", "program": "Our DFT code for the forces and phonopy 4.13 for the interpolation, with our own scripts for the force constants and sums", "known_error": "In our tests of r²SCAN, 11 of 136 crystals with a measured structure had an imaginary mode, and in 7 crystals whose lowest mode was at 20i to 73i cm⁻¹, VASP's lay within 9 cm⁻¹ of it."}, "notes": ["The electrons are smeared by 0.15 eV, which weakens any anomaly that comes from the Fermi surface.", "In a metal an imaginary mode can depend on the functional: in our test on a compound without moments, one of about 70i cm⁻¹ in r²SCAN was a real 75 in PBEsol.", "The k-points can move a metal's low modes far: in our tests a denser mesh raised one by half in one metal, and made a large imaginary one real in another.", "Wavevectors q are in the reciprocal axes of the conventional cell.", "The values leave out spin–orbit coupling."], "caution": "Some of these results are doubtful; see the notes after them.", "structure": {"cell": {"a": 3.468, "b": 15.999, "c": 9.483}, "sites": [["Y", "4c", 0, 0.2436, 0.25], ["Y", "8f", 0, 0.1066, 0.5602], ["W", "4c", 0, 0.0536, 0.25], ["B", "4c", 0, 0.4563, 0.25], ["B", "8f", 0, 0.2724, 0.5337], ["B", "8f", 0, 0.3655, 0.6473], ["B", "8f", 0, 0.4802, 0.5924]], "relaxed_in": "r²SCAN", "starting_structure": "a measured one from the Crystallography Open Database"}, "values": {"mean_linear_expansion_at_300_K_1e-6_per_K": null}, "ground_state": {"method": "r²SCAN", "program": "our DFT code", "energy_above_hull_meV_per_atom": 0, "magnetic_order": "none"}, "notes_on_the_results": {"notes": ["No expansion was calculated, since the quasi-harmonic approximation needs every phonon to be real.", "The imaginary modes weren't calculated again with more k-points, although too few can make one where the bands are steep.", "There are imaginary modes at 2 of the 6 wavevectors that were calculated. The lowest calculated mode is 141i cm⁻¹ at q = (1/2, 1/2, 0). It has 94% of its kinetic energy on W, and moves the atoms mostly along a. W moves furthest. So the crystal, as calculated, would distort at 0 K, unless zero-point motion prevents it. Heat can make such a structure stable, which harmonic phonons can't show."]}, "run_times": {"this_property": ["Our DFT code, r²SCAN single point (22 atoms, 160 k-points): 24 s on 4 vCPUs (AMD EPYC).", "Our DFT code, r²SCAN single point, 93 runs: from 11 s (22 atoms, 160 k-points) to 59 s (44 atoms, 80 k-points) on 16 vCPUs, summing to 54 min.", "phonopy, phonon spectrum and thermal properties from given force constants (22 atoms): 2 s on 4 vCPUs (Intel Xeon).", "phonopy, phonon density of states from given force constants (22 atoms): 1 s on 4 vCPUs (Intel Xeon).", "Together these used 14 vCPU-hours."]}}